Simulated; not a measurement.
{"formula": "FrYbTe2", "space_group": "R-3m", "property": "plasma frequency and Fermi velocity", "method": {"name": "r²SCAN+rVV10", "program": "The DFT code and BoltzTraP2 26.3.1", "known_error": "In our tests on 28 metals, its plasma frequencies missed the measured ones by 13% in the median and were mostly too high, most of all in the magnets Fe and FeSn, at 1.7 and 2.6 times the measured."}, "notes": ["BoltzTraP2 interpolated the bands from 514 irreducible k-points. The sums over the Fermi surface are at 300 K, without spin–orbit coupling, averaged over magnetic domains. The plasma frequency is Drude's, unscreened. All electrons are taken to have one mean free path λ, which isn't calculated. Correlations that make electrons heavier are left out.", "These are the figures of the magnetic order that is given, and can change much with that order.", "The remaining notes are on the crystal's structure and ground state.", "Nearly all the compounds of Fr from which the hull is built are copies of like elements' compounds, so a missing competing phase is likelier than usual.", "r²SCAN binds trivalent Yb too weakly, by about 0.6 eV for each Yb atom beyond its usual error, and divalent YbCl₂ by 0.4, in our tests against measurement. It also puts Yb's filled 4f levels too high, which narrows the gap of a compound of divalent Yb or closes it.", "r²SCAN+rVV10 can give a metal moments that are too large, or that the real one lacks, and can choose the wrong order."], "caution": "The crystal's structure or ground state is in some doubt; see the notes after the results.", "structure": {"cell": {"a": 4.514, "c": 26.883}, "sites": [["Fr", "3a", 0, 0, 0], ["Yb", "3b", 0, 0, 0.5], ["Te", "6c", 0, 0, 0.2279]], "relaxed_in": "r²SCAN+rVV10", "starting_structure": "a guess, made by putting other elements into another crystal's structure, with its cell estimated from like compounds, by learned potentials and a fit to DFT's volumes"}, "values": {"plasma_frequency_eV": 1.5, "rms_fermi_velocity_1e5_m_per_s": 1.73, "resistivity_times_mean_free_path_1e-16_ohm_m2": 54.9, "lowest_plasma_frequency_eV": 0.34, "highest_plasma_frequency_eV": 1.82, "resistivity_times_mean_free_path_along_best_axis_1e-16_ohm_m2": 38.3, "resistivity_times_mean_free_path_along_worst_axis_1e-16_ohm_m2": 421}, "ground_state": {"method": "r²SCAN+rVV10", "program": "dft", "energy_above_hull_meV_per_atom": 45, "magnetic_order": "antiferromagnetic"}, "notes_on_the_results": {"notes": ["The plasma frequency is 1.82 eV in the ab plane and 0.34 along c, with a root mean square of 1.50. On their own k-mesh, these sums have 1.14 states per eV and atom at the Fermi level.", "The resistivity times λ is 38.3 × 10⁻¹⁶ Ω m² in the ab plane and 421 along c, with a harmonic mean of 54.9.", "The remaining notes are on the crystal's structure and ground state.", "With an open 4f shell on Yb, the crystal may really have a gap: in our tests r²SCAN left none in NaYbS₂, to which HSE06 gave 2.2 eV."]}, "run_times": {"this_property": ["r²SCAN+rVV10 single point with band energies, 5 runs (8 atoms, 968 k-points, spin-polarised): from 14 min (bands at 205 k-points) to 25 min (bands at 320 k-points) on 16 vCPUs (Intel Xeon), summing to 91 min.", "BoltzTraP2, band interpolation and Boltzmann transport, 3 runs (8 atoms): from 3 s (8 bands, 69 irreducible k-points) to 3 s (10 bands, 514 irreducible k-points) on 4 vCPUs (Intel Xeon), summing to 9 s.", "Together these used 24 vCPU-hours."]}}